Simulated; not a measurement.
{"formula": "Cu2Ta3S6", "space_group": "Cmc2_1", "property": "relaxed structure and formation energy", "method": {"name": "r²SCAN", "program": "dft", "known_error": "On compounds other than oxides and halides in our tests, it missed measured formation enthalpies by 0.06 eV per atom and volumes by 1.6% on average. Its competing phases and elements may have used any of our builds. Put on one zero, their energies agreed within 0.13 meV per atom in nine of ten, but about one magnetic run in fifty ended in another state."}, "notes": ["A learned potential took the relaxation's first steps, and DFT finished it. No distortion of lower symmetry was looked for, except any that an order of spins or orbitals brings, so the crystal may be unstable against one.", "The values with spin–orbit coupling rest on a further run, with no atom moved. All the others leave it out.", "The hull is built from a list of measured and predicted phases of these elements, in the same method. Most of those were relaxed by a learned potential and then loosely by DFT, which in a few left the potential's cell as it was.", "In our tests the cohesive energies of 22 transition metals missed by 0.4 eV per atom on average, and a compound carries its elements' errors in proportion.", "The states at the Fermi level are averaged over about 0.1 eV.", "A label such as Cu1 counts that element's sites, in the structure's order.", "The formation energy is relative to fcc Cu, bcc Ta and orthorhombic S₈.", "The relaxed crystal is itself among the listed phases, one from the Materials Project."], "values": {"formation_energy_eV_per_atom": -1.046, "energy_above_hull_meV_per_atom": 0, "cohesive_energy_eV_per_atom": 5.54, "band_gap_eV": 0.0, "states_at_fermi_level_per_eV_per_atom": 0.26, "unenhanced_sommerfeld_coefficient_mJ_per_K2_per_mol_of_atoms": 0.61, "density_g_per_cm3": 7.51, "volume_Å3_per_atom": 17.32, "magnetic_order": "none", "formation_energy_with_spin_orbit_eV_per_atom": -1.04, "band_gap_with_spin_orbit_eV": 0.0, "states_at_fermi_level_with_spin_orbit_per_eV_per_atom": 0.24, "dimensions_of_bonding": 3, "is_polar": true, "nearest_neighbours_Å": {"Cu–S": 2.19, "Ta–S": 2.45}, "neighbours": {"Cu1 and Cu2": "4 S at 2.19 to 2.32 Å and 1 Ta at 2.78 Å [CuS₄, with angles of 93 to 123°]", "Ta1 and Ta2": "6 S at 2.45 to 2.52 Å, 1 Cu at 2.78 Å and 6 Ta at 3.34 to 3.39 Å [TaS₆ trigonal prism]", "Ta3": "6 S (2 at 2.46, 3 at 2.47 and 1 at 2.48 Å) and 6 Ta (2 at 3.35, 2 at 3.36 and 2 at 3.39 Å) [TaS₆ trigonal prism]", "S1, S2, S3 and S6": "1 Cu at 2.19 to 2.30 Å and 3 Ta at 2.46 to 2.52 Å", "S4 and S5": "2 Cu at 2.32 Å and 3 Ta at 2.45 to 2.52 Å"}, "shortest_distances_of_other_pairs_Å": {"Cu–Cu": 3.36}, "lowest_mixture_of_other_formulas": [{"formula": "CuTa3S6", "space_group": "Cmc2_1", "share_of_atoms": 0.909, "formation_energy_eV_per_atom": -1.131, "structure_is_from": "our own calculations"}, {"formula": "Cu", "share_of_atoms": 0.091}], "energy_above_that_mixture_meV_per_atom": -18}, "structure": {"cell": {"a": 3.361, "b": 17.438, "c": 13.007}, "sites": [["Cu", "4a", 0, 0.0534, 0], ["Cu", "4a", 0, 0.2793, 0.073], ["Ta", "4a", 0, 0.0564, 0.7863], ["Ta", "4a", 0, 0.2784, 0.2868], ["Ta", "4a", 0, 0.3904, 0.7867], ["S", "4a", 0, 0.0547, 0.1683], ["S", "4a", 0, 0.0573, 0.4059], ["S", "4a", 0, 0.2782, 0.9041], ["S", "4a", 0, 0.2805, 0.6665], ["S", "4a", 0, 0.3859, 0.4082], ["S", "4a", 0, 0.3913, 0.1666]], "relaxed_in": "r²SCAN", "before_relaxation": {"source": "a calculated one from the Materials Project", "space_group": "Cmc2_1", "cell": {"a": 3.362, "b": 17.438, "c": 13.007}, "sites": [["Cu", "4a", 0, 0.0541, 0], ["Cu", "4a", 0, 0.2796, 0.0733], ["Ta", "4a", 0, 0.0564, 0.7864], ["Ta", "4a", 0, 0.2783, 0.2869], ["Ta", "4a", 0, 0.3905, 0.787], ["S", "4a", 0, 0.0547, 0.1684], ["S", "4a", 0, 0.0572, 0.4064], ["S", "4a", 0, 0.2783, 0.9044], ["S", "4a", 0, 0.2806, 0.6664], ["S", "4a", 0, 0.3857, 0.4084], ["S", "4a", 0, 0.3914, 0.1665]]}}, "notes_on_the_results": {"notes": ["Through its 4 S, each Cu shares a face with 1 Ta, and corners with 2 Cu (Cu–S–Cu 93°) and 9 Ta. Through its 6 S, Ta1 shares a face with 1 Cu, edges with 6 Ta, and corners with 5 Cu. Through its 6 S, Ta2 shares a face with 1 Cu, edges with 6 Ta, and corners with 6 Cu. Through its 6 S, Ta3 shares edges with 6 Ta, and corners with 7 Cu.", "Learned potentials relaxed some other structures of this formula and put them higher, and DFT didn't calculate them. The nearest is in space group P3m1, and is estimated to lie about 90 meV per atom higher.", "No lower state came from starting with parallel spins."]}, "run_times": {"relaxation_and_ground_state": ["The learned potential PET-MAD, first guess at the structure, which DFT may not use (22 atoms): 16 s on 4 vCPUs (AMD EPYC).", "r²SCAN single point (22 atoms, 40 k-points, spin-polarised): 45 s on 4 vCPUs (AMD EPYC).", "r²SCAN single point, 4 runs (22 atoms): from 13 s (135 k-points, light settings) to 21 s (135 k-points, spin-polarised, light settings) on 16 vCPUs (AMD EPYC), summing to 73 s.", "r²SCAN relaxation, 2 runs (22 atoms): 34 s (135 k-points, 5 steps) and 44 s (240 k-points, 4 steps) on 16 vCPUs (AMD EPYC).", "r²SCAN single point with band energies (22 atoms, 144 k-points, bands at 166 k-points): 54 s on 16 vCPUs (AMD EPYC).", "r²SCAN single point with density of states (22 atoms, 81 k-points, 648-point k-mesh for the density of states): 34 s on 16 vCPUs (AMD EPYC).", "r²SCAN+SOC single point with density of states (22 atoms, 81 k-points, 648-point k-mesh for the density of states): 83 s on 16 vCPUs (AMD EPYC).", "Together these used 90 vCPU-minutes."]}}